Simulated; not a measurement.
{"formula": "Ba3Fe2PtO9", "space_group": "P6_3mc", "property": "lattice thermal conductivity", "of": {"temperature_K": 600}, "method": {"name": "the phonons' Boltzmann equation with three-phonon, four-phonon and isotope scattering but none by spins, and wave-like tunnelling between branches, on forces from r²SCAN+U", "program": "The DFT code, phono3py 4.13 and FourPhonon 1.3, with our own scripts for the force constants", "known_error": "In our test of r²SCAN near 300 K on 7 crystals with such strongly damped phonons, it was typically a factor of 1.4 from the measured value, and mostly too low. None of those was a metal or a magnet, or held hydrogen."}, "notes": ["The crystal is taken as perfectly ordered, and any mixing of its elements on one kind of site, as in a solid solution, would usually lower the conductivity, and greatly if their masses differ widely.", "The conductivity is a mean over directions, for the perfect lattice as it is at 0 K, whether or not that survives to this temperature.", "The force constants were fitted to the forces in 48 randomly displaced supercells, without the long-range forces of Born charges, for which the crystal's gap in r²SCAN+U is too narrow.", "The forces are those of the antiferromagnetic state that was calculated, at 0 K. Heat that the spins carry is left out, and so is their scattering of phonons. That scattering would lower the lattice's part, above all where the spins are disordered. In our test at 300 K, MnF₂, MnO and MnTe, and NiO and Fe₂O₃ with a U, came out at 0.7 to 1.4 times their measured conductivities, but Cr₂O₃ at 3.4 times.", "The strongest bonds set the cubic forces' share, which says little of a loosely held atom.", "The carriers' medians are weighted by the heat that each mode carries, and that of the free path needn't be the product of the other two. These medians follow whichever modes still carry the heat, so more scattering can raise them.", "Branches are counted from the lowest at each wavevector.", "The phonons' mesh has 147 wavevectors, and a listed mode's share of the heat is that of all its equivalent wavevectors together. The modes nearest Γ also stand for the longer waves that the mesh misses, so their shares, and those of the lowest frequencies, depend on the mesh. The four-phonon rates are sampled at random, so the lifetime and share of a mode that is scattered mostly that way can be far off.", "Tunnelling between branches is in the conductivity, and is left out of the shares of the heat and of the medians.", "An element's sites are numbered in the order in which the structure lists them.", "The heat capacity and the diffusivity too are the vibrations' alone.", "Wavevectors q are in the reciprocal axes of the conventional cell.", "The values leave out spin–orbit coupling.", "The remaining notes are on the crystal's structure and ground state.", "The ground state's band edges weren't searched for again with spin–orbit coupling, so its gap with that may be too wide. The ground state's two gaps alone don't show whether spin–orbit coupling has inverted the bands.", "In our tests on oxides, the gap in r²SCAN with a U missed measured ones by 0.5 eV on average, and was about as often too wide as too narrow.", "r²SCAN+U can choose the wrong magnetic order, or give one to a crystal that really has none."], "caution": "Some of these results are doubtful; see the notes after them.", "structure": {"cell": {"a": 5.699, "c": 14.095}, "sites": [["Ba", "2a", 0, 0, 0], ["Ba", "2b", "1/3", "2/3", 0.1617], ["Ba", "2b", "1/3", "2/3", 0.8377], ["Fe", "2a", 0, 0, 0.2518], ["Fe", "2b", "1/3", "2/3", 0.5978], ["Pt", "2b", "1/3", "2/3", 0.4081], ["O", "6c", 0.1655, 0.8345, 0.3262], ["O", "6c", 0.1719, 0.8281, 0.6647], ["O", "6c", 0.483, 0.517, 0.5021]], "relaxed_in": "r²SCAN+U (U = 2.5 eV on Fe)", "starting_structure": "a guess, made by putting other elements into another crystal's structure, and relaxing or resizing it with learned potentials"}, "values": {"conductivity_W_per_m_K": 1.4, "conductivity_by_axis_W_per_m_K": {"a": 1.4, "b": 1.4, "c": 1.4}, "isotopically_pure_conductivity_W_per_m_K": 1.4, "conductivity_in_100_nm_grains_W_per_m_K": 1.3, "frequency_below_which_heat_is_carried_in_100_nm_grains_cm-1": {"50%": 61, "90%": 200}, "percent_of_heat_by_the_lowest_three_branches_in_100_nm_grains": 51, "lattice_thermal_diffusivity_mm2_per_s": 0.47, "isochoric_heat_capacity_MJ_per_m3_K": 2.98, "heat_carriers": {"median_free_path_nm": 6.6, "median_speed_km_per_s": 2.7, "median_lifetime_ps": 2.5, "percent_of_heat_capacity_that_carries_half_the_heat": 0.78}, "frequency_below_which_heat_is_carried_cm-1": {"50%": 58, "90%": 189}, "percent_of_heat_by_frequency_cm-1": {"0 to 50": 30, "50 to 100": 50, "100 to 150": 5, "150 to 200": 6, "200 to 250": 2, "250 to 300": 1, "300 to 350": 2, "over 350": 4}, "percent_of_heat_by_branch": {"1": 16, "2": 23, "3": 13, "4": 6, "5": 14, "6": 1, "7 to 90": 27}, "modes_that_carry_the_most_heat": [{"branch": 2, "at": "q = (1/7, 0, 1/3)", "equivalent_wavevectors": 12, "frequency_cm-1": 40, "speed_km_per_s": 3.1, "lifetime_ps": 5.6, "percent_of_heat": 7.9}, {"branch": 3, "at": "q = (1/7, 0, 0)", "equivalent_wavevectors": 6, "frequency_cm-1": 52, "speed_km_per_s": 5.0, "lifetime_ps": 3.5, "percent_of_heat": 7.9}, {"branch": 5, "at": "q = (1/7, 0, 1/3)", "equivalent_wavevectors": 12, "frequency_cm-1": 62, "speed_km_per_s": 4.4, "lifetime_ps": 2.6, "percent_of_heat": 7.7}, {"branch": 5, "at": "q = (0, 0, 1/3)", "equivalent_wavevectors": 2, "frequency_cm-1": 44, "speed_km_per_s": 5.3, "lifetime_ps": 6.7, "percent_of_heat": 5.2}, {"branch": 2, "at": "q = (1/7, 0, 0)", "equivalent_wavevectors": 6, "frequency_cm-1": 29, "speed_km_per_s": 2.9, "lifetime_ps": 5.9, "percent_of_heat": 4.7}, {"branch": 1, "at": "q = (1/7, 0, 1/3)", "equivalent_wavevectors": 12, "frequency_cm-1": 36, "speed_km_per_s": 2.8, "lifetime_ps": 3.6, "percent_of_heat": 4.4}, {"branch": 1, "at": "q = (1/7, 0, 0)", "equivalent_wavevectors": 6, "frequency_cm-1": 24, "speed_km_per_s": 2.5, "lifetime_ps": 4.7, "percent_of_heat": 2.6}, {"branch": 2, "at": "q = (1/7, 1/7, 1/3)", "equivalent_wavevectors": 12, "frequency_cm-1": 54, "speed_km_per_s": 2.7, "lifetime_ps": 2.5, "percent_of_heat": 2.2}], "heat_capacity_weighted_anharmonic_linewidth_percent_of_frequency": 7.5, "cubic_forces_at_classical_thermal_displacements_percent_of_harmonic": 25, "four_phonon_percent_of_heat_carrying_phonons_scattering": 18, "tunnelling_percent_of_conductivity": 37}, "ground_state": {"method": "r²SCAN+U", "program": "dft", "energy_above_hull_meV_per_atom": 0, "magnetic_order": "antiferromagnetic"}, "notes_on_the_results": {"notes": ["The conductivity would be 14% higher without four-phonon scattering, and unchanged in the relaxation-time approximation.", "Our own correction for the longest sound waves, which phono3py's mesh samples poorly, gives 11% of the conductivity.", "The grains' walls are taken to scatter every phonon. The conductivity in grains includes 0.51 W/(m K) of tunnelling, which was calculated again with the walls' scattering added to the modes' widths.", "Tunnelling isn't calculated again for the mean values without four-phonon scattering and with one isotope of each element, but is held at 0.51 W/(m K).", "By the fitted force constants, the lowest optical mode at Γ is 57 cm⁻¹, moving the atoms mostly perpendicular to c, with 47% of its kinetic energy on Ba (33% on Ba3), 29% on Pt and 14% on O (11% on O1); and the lowest mode of the waves that double the cell, at A, is 31 cm⁻¹, moving the atoms mostly perpendicular to c, with 49% of its kinetic energy on Ba (18% on Ba3 and 16% on Ba2), 22% on Pt, 17% on O and 12% on Fe. Under 40 cm⁻¹ the fit can be off by tens of cm⁻¹, and can hide a weak instability. A mode can be low because its atoms are heavy, so these shares needn't show which atom is held most loosely.", "At 600 K its phonons are strongly damped. Heat then also shifts their frequencies, which is left out, and can change the value by a third or more.", "A separate calculation of its harmonic spectrum, by frozen waves, found no imaginary mode at its own wavevectors."]}, "run_times": {"this_property": ["Drawing of randomly displaced supercells: 3 s on 4 vCPUs (Intel Xeon).", "r²SCAN+U single point, 52 runs (spin-polarised): from 92 s (90 atoms, 18 k-points) to 11 min (150 atoms, 36 k-points) on 16 vCPUs, summing to 3.5 h.", "phono3py and FourPhonon, phonon Boltzmann transport with three-phonon scattering and randomly sampled four-phonon processes, after a fit of force constants to given forces (30 atoms, 147 three-phonon q-points): 3.1 min on 16 vCPUs (Intel Xeon).", "Together these used 56 vCPU-hours."]}}